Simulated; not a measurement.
{"formula": "Y5Cu4Ag", "space_group": "P4/mmm", "property": "plasma frequency and Fermi velocity", "method": {"name": "r²SCAN", "program": "The DFT code and BoltzTraP2 26.3.1", "known_error": "In our tests on 28 metals, its plasma frequencies missed the measured ones by 13% in the median and were mostly too high, most of all in the magnets Fe and FeSn, at 1.7 and 2.6 times the measured."}, "notes": ["BoltzTraP2 interpolated the bands from 630 irreducible k-points. The sums over the Fermi surface are at 300 K, without spin–orbit coupling. The plasma frequency is Drude's, unscreened. All electrons are taken to have one mean free path λ, which isn't calculated. Correlations that make electrons heavier are left out."], "structure": {"cell": {"a": 3.491, "c": 17.539}, "sites": [["Y", "1a", 0, 0, 0], ["Y", "2g", 0, 0, 0.196], ["Y", "2g", 0, 0, 0.3912], ["Cu", "2h", 0.5, 0.5, 0.0978], ["Cu", "2h", 0.5, 0.5, 0.2946], ["Ag", "1d", 0.5, 0.5, 0.5]], "relaxed_in": "r²SCAN", "starting_structure": "a calculated one from the Alexandria database"}, "values": {"plasma_frequency_eV": 4.88, "rms_fermi_velocity_1e5_m_per_s": 5.99, "resistivity_times_mean_free_path_1e-16_ohm_m2": 12.6, "lowest_plasma_frequency_eV": 4.59, "highest_plasma_frequency_eV": 5.02, "resistivity_times_mean_free_path_along_best_axis_1e-16_ohm_m2": 11.5, "resistivity_times_mean_free_path_along_worst_axis_1e-16_ohm_m2": 15.8}, "ground_state": {"method": "r²SCAN", "program": "dft", "energy_above_hull_meV_per_atom": 19, "magnetic_order": "none"}, "notes_on_the_results": {"notes": ["The plasma frequency is 5.02 eV in the ab plane and 4.59 along c, with a root mean square of 4.88. On their own k-mesh, these sums have 0.54 states per eV and atom at the Fermi level.", "The resistivity times λ is 11.5 × 10⁻¹⁶ Ω m² in the ab plane and 15.8 along c, with a harmonic mean of 12.6."]}, "run_times": {"this_property": ["r²SCAN single point with band energies (10 atoms, 256 k-points, bands at 56 k-points): 19 s on 4 vCPUs (AMD EPYC).", "r²SCAN single point with band energies, 6 runs (10 atoms, 256 k-points): from 9 s (bands at 112 k-points) to 25 s (bands at 630 k-points) on 16 vCPUs (AMD EPYC), summing to 1.8 min.", "BoltzTraP2, band interpolation and Boltzmann transport, 4 runs (10 atoms, 9 bands): from 9 s (56 irreducible k-points) to 12 s (630 irreducible k-points) on 4 vCPUs (AMD EPYC), summing to 42 s.", "Together these used 33 vCPU-minutes."]}}